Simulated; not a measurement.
{"formula": "C9H16B9NO", "space_group": "P-1", "property": "refractive index and optical absorption", "method": {"name": "r²SCAN+rVV10 by independent particles, moved to HSE06's gap, without excitons, local fields, phonons or spin–orbit coupling", "program": "dft", "known_error": "In our tests on three crystals of molecules or rare-gas atoms the refractive index was 6 to 9% too high, partly because their relaxed cells are denser than the measured ones."}, "notes": ["The onsets rest on HSE06's gap, which is too narrow in such crystals, and leave out excitons, which lower a real edge and so take back much of that error, or reverse it. In our two tests, that gap lay 0.3 and 0.4 eV above the measured edge of absorption.", "Coordinates of k are in the reciprocal axes of the conventional cell.", "The remaining notes are on the crystal's structure and ground state.", "In a crystal of molecules, the gap in r²SCAN+rVV10 was typically 35 to 45% narrower than by G₀W₀ in our tests."], "structure": {"cell": {"a": 6.534, "b": 10.076, "c": 10.051, "alpha": 91.6, "beta": 92.28, "gamma": 106.9}, "sites": [["C", "2i", 0.0501, 0.3064, 0.3946], ["C", "2i", 0.1977, 0.4445, 0.3441], ["C", "2i", 0.3105, 0.2308, 0.9593], ["C", "2i", 0.32, 0.9022, 0.2426], ["C", "2i", 0.353, 0.2203, 0.7143], ["C", "2i", 0.3757, 0.8727, 0.371], ["C", "2i", 0.4098, 0.1912, 0.8436], ["C", "2i", 0.4285, 0.8721, 0.1357], ["C", "2i", 0.4594, 0.1874, 0.6074], ["H", "2i", 0.0274, 0.3082, 0.5009], ["H", "2i", 0.0149, 0.0578, 0.3671], ["H", "2i", 0.1387, 0.6043, 0.1654], ["H", "2i", 0.1183, 0.9053, 0.9246], ["H", "2i", 0.1616, 0.5165, 0.6223], ["H", "2i", 0.1929, 0.3762, 0.8771], ["H", "2i", 0.1925, 0.9494, 0.226], ["H", "2i", 0.2643, 0.6382, 0.9194], ["H", "2i", 0.2235, 0.2659, 0.6967], ["H", "2i", 0.2645, 0.527, 0.4187], ["H", "2i", 0.3639, 0.292, 0.2749], ["H", "2i", 0.2932, 0.8986, 0.455], ["H", "2i", 0.3446, 0.8209, 0.6711], ["H", "2i", 0.3854, 0.8938, 0.0355], ["H", "2i", 0.4122, 0.2071, 0.5069], ["H", "2i", 0.5021, 0.4893, 0.1948], ["B", "2i", 0.0473, 0.1661, 0.3145], ["B", "2i", 0.0511, 0.8115, 0.8447], ["B", "2i", 0.071, 0.583, 0.6829], ["B", "2i", 0.1055, 0.4868, 0.1937], ["B", "2i", 0.1251, 0.6537, 0.8477], ["B", "2i", 0.1283, 0.347, 0.0957], ["B", "2i", 0.1731, 0.7643, 0.7099], ["B", "2i", 0.2312, 0.2307, 0.1828], ["B", "2i", 0.3311, 0.4184, 0.2221], ["O", "2i", 0.3307, 0.1739, 0.0728], ["N", "2i", 0.205, 0.324, 0.96]], "relaxed_in": "r²SCAN+rVV10", "starting_structure": "a measured one from the Crystallography Open Database"}, "values": {"refractive_index_at_long_wavelengths": 1.83, "electronic_permittivity": 3.37, "refractive_index_at_589_nm": 1.88, "refractive_index_at_589_nm_by_polarisation": {"at 51° from b": 1.72, "at 37° from c": 1.9, "at 43° from a": 2.01}, "birefringence_at_long_wavelengths": 0.248, "birefringence_at_589_nm": 0.293, "abbe_number": 24, "onset_of_direct_absorption_at_1_per_μm_eV": 3.86, "onset_above_band_gap_eV": 0.02, "onset_of_direct_absorption_at_10_per_μm_eV": 4.5, "direct_absorption_at_589_nm_per_μm": 0, "efficiency_of_an_ideal_solar_cell_0.5_μm_thick_by_direct_absorption_percent": 0.1}, "ground_state": {"method": "r²SCAN+rVV10", "program": "dft", "energy_above_hull_meV_per_atom": 229, "magnetic_order": "none"}, "notes_on_the_results": {"notes": ["Every transition is moved up by 0.76 eV, which makes the least direct gap 3.86 eV, as in HSE06. The band gap in HSE06 is 3.83 eV, and without phonons nothing is absorbed between the two.", "The transition across r²SCAN+rVV10's least direct gap, at a point near k = (0.49, −0.37, 0.24), is weak: its Kane energy 2|p|²/m is 0.05 eV, as a mean over polarisations. The first transition at that point whose mean Kane energy is 1 eV or more lies 0.72 eV higher.", "Some polarisation reaches 1 per μm at 3.86 eV, and each has done so by 5.03 eV. But they don't all reach it at once until 5.23 eV.", "Up to 11 eV, the mean ε₂, smoothed by 0.1 eV, has 7 peaks, of which the lowest in energy and the most prominent are 0.36 at 4.0 eV, 4.0 at 4.8 eV, 4.1 at 6.1 eV and 2.3 at 7.4 eV.", "The remaining notes are on the crystal's structure and ground state.", "Its volume ends 7% smaller than in the measured structure from which it began. The calculation leaves out thermal and zero-point expansion."]}, "run_times": {"this_property": ["HSE06 single point with band energies (72 atoms, 12 k-points, bands at 8 k-points): 61 s on 32 vCPUs (Intel Xeon).", "r²SCAN+rVV10 single point with independent-particle optics (72 atoms, 24 k-points, 12-point k-mesh for the optics, 252 bands, k·p interpolation between the k-points): 35 s on 16 vCPUs (AMD EPYC).", "r²SCAN+rVV10 single point with independent-particle optics (72 atoms, 24 k-points, 1 k-point for the optics, 98 empty bands): 37 s on 16 vCPUs (Intel Xeon).", "Together these used 52 vCPU-minutes."]}}